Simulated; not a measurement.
{"formula": "Y10Au3As8O10", "space_group": "I4", "property": "electric field gradients and quadrupole couplings", "method": {"name": "r²SCAN", "program": "dft", "known_error": "These runs use's own PAW data, which differ from the ground state's."}, "notes": ["The gradients are for atoms at rest. Vzz is the tensor's principal value of largest size. A coupling is the size of eQVzz/h, for the isotope's tabulated quadrupole moment Q (Stone, IAEA, INDC(NDS)-0833, 2021). A site's number counts its element's sites in the structure's order.", "Spin–orbit coupling is left out, which can move the gradients at and beside Au. In our tests it moved some heavy elements' by next to nothing, and Bi's in Bi₂Se₃ by over half."], "caution": "Some of these results are doubtful; see the notes after them.", "structure": {"cell": {"a": 8.975, "c": 14.048}, "sites": [["Y", "2a", 0, 0, 0], ["Y", "2a", 0, 0, 0.3327], ["Y", "8c", 0.0996, 0.2953, 0.4886], ["Y", "8c", 0.0997, 0.2946, 0.844], ["Au", "2a", 0, 0, 0.6914], ["Au", "4b", 0, 0.5, 0.1672], ["As", "8c", 0.0927, 0.7733, 0.1668], ["As", "8c", 0.128, 0.7522, 0.6645], ["O", "4b", 0, 0.5, 0.4162], ["O", "8c", 0.1004, 0.8019, 0.9202], ["O", "8c", 0.1005, 0.8024, 0.4129]], "relaxed_in": "r²SCAN", "starting_structure": "a guess, made by putting other elements into another crystal's structure, and relaxing or resizing it with learned potentials"}, "values": {"sites": {"Y1": {"Vzz_1e21_V_per_m2": 3.69, "asymmetry": 0.0}, "Y2": {"Vzz_1e21_V_per_m2": 3.55, "asymmetry": 0.0}, "Y3": {"Vzz_1e21_V_per_m2": 6.26, "asymmetry": 0.12}, "Y4": {"Vzz_1e21_V_per_m2": 6.29, "asymmetry": 0.23}, "Au1": {"Vzz_1e21_V_per_m2": 29.6, "asymmetry": 0.0, "Vzz_axis": "along c", "isotope": "197Au", "quadrupole_coupling_size_MHz": 391, "highest_NQR_line_MHz": 196}, "Au2": {"Vzz_1e21_V_per_m2": 38.7, "asymmetry": 0.11, "Vzz_axis": "along c", "isotope": "197Au", "quadrupole_coupling_size_MHz": 513, "highest_NQR_line_MHz": 257}, "As1": {"Vzz_1e21_V_per_m2": -28.0, "asymmetry": 0.7, "isotope": "75As", "quadrupole_coupling_size_MHz": 211, "highest_NQR_line_MHz": 114}, "As2": {"Vzz_1e21_V_per_m2": -22.4, "asymmetry": 0.21, "isotope": "75As", "quadrupole_coupling_size_MHz": 169, "highest_NQR_line_MHz": 84.9}, "O1": {"Vzz_1e21_V_per_m2": 0.77, "asymmetry": 0.16, "isotope": "17O", "quadrupole_coupling_size_MHz": 0.479, "highest_NQR_line_MHz": 0.143}, "O2": {"Vzz_1e21_V_per_m2": -0.33, "asymmetry": 0.82, "isotope": "17O", "quadrupole_coupling_size_MHz": 0.201, "highest_NQR_line_MHz": 0.055}, "O3": {"Vzz_1e21_V_per_m2": -0.32, "asymmetry": 0.35, "isotope": "17O", "quadrupole_coupling_size_MHz": 0.197, "highest_NQR_line_MHz": 0.058}}}, "ground_state": {"method": "r²SCAN", "program": "dft", "energy_above_hull_meV_per_atom": 1, "magnetic_order": "none"}, "notes_on_the_results": {"notes": ["By Löwdin's projections in the DFT code, Au1's d orbitals hold 9.57 electrons, and dxy + dx²−y² − (dxz + dyz)/2 − dz² is −0.18, with z along the axis of Vzz; Au2's d orbitals hold 9.56 electrons, and dxy + dx²−y² − (dxz + dyz)/2 − dz² is −0.13, with z along the axis of Vzz. These counts move charge from anions to cations, so they compare only between sites with like neighbours, and to about 0.03 electron. A positive imbalance makes Vzz more positive, but uneven p orbitals, which aren't counted, often outweigh it.", "The gradient at Au1 and Au2 is less sure than the known error says. Those of linear gold(I) were 11 to 38% too small, and those of square-planar gold(III) up to 1.9 mm/s off, most of all where the measured one is near zero.", "At Y1, Y2, Y3, Y4, As1, As2, O1, O2 and O3, a coarser mesh of k-points may change the gradient by up to a quarter, or by 0.04 × 10²¹ V/m² where it is small.", "Where the asymmetry is near 1, Vzz's sign and axis say little."]}, "run_times": {"this_property": ["r²SCAN single point with electric field gradients (31 atoms, 200 k-points): 87 s on 4 vCPUs (Intel Xeon).", "r²SCAN single point with electric field gradients on a coarser k-mesh as a check (31 atoms, 5×5×5 k-mesh): 2.1 min on 4 vCPUs (Intel Xeon).", "r²SCAN single point (31 atoms, 200 k-points): 78 s on 16 vCPUs (Intel Xeon).", "Together these used 35 vCPU-minutes."]}}